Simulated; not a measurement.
{"formula": "Pt2CuAu", "space_group": "C2/m", "property": "optical response and colour of a metal", "method": {"name": "r²SCAN", "program": "dft", "known_error": "In our tests on 21 metals, its reflectance near 633 nm missed the measured one by 4 percentage points in the median, but by 19 to 28 in copper, TiN and AuAl₂, and in an earlier test by 38 in VN."}, "notes": ["The spectrum is that of independent particles, without local fields or spin–orbit coupling. The free electrons' damping isn't calculated, but taken as 0.1 eV. The transitions between bands are smeared by 0.1 eV, and their lifetimes, which would smooth peaks and dips, are left out.", "A reflectance is a flat surface's at normal incidence, and the colour is that of its mirror reflection in daylight. They and ε are means over polarisations. The film is free-standing and has that mean ε, and the sunlight is AM1.5G. The sphere is far smaller than the wavelength, and a value for a range is a mean over photon energy.", "r²SCAN puts the filled d bands of Cu and Au too high, so any transitions from them begin too low, in a true metal by some tenths of an eV.", "The lowest plasmon is taken as the first energy at which ε₁ rises through zero with an ε₂ under 2, or under 5 if that zero is sharp."], "structure": {"cell": {"a": 9.319, "b": 2.774, "c": 4.737, "beta": 102.1}, "sites": [["Pt", "4i", 0.2577, 0, 0.759], ["Cu", "2a", 0, 0, 0], ["Au", "2d", 0, 0.5, 0.5]], "relaxed_in": "r²SCAN", "starting_structure": "a calculated one from the Alexandria database"}, "values": {"unscreened_plasma_energy_of_free_electrons_eV": 6.67, "least_unscreened_plasma_energy_over_polarisations_eV": 5.58, "polarisation_of_plasmon_and_onset": "in the direction in which the crystal conducts best", "lowest_plasmon_eV": null, "interband_onset_eV": null, "reflectance_percent": {"450 nm": 59, "550 nm": 65, "633 nm": 67, "650 nm": 68}, "permittivity_at_633_nm": {"ε1": -12, "ε2": 19}, "interband_ε2": {"0.5 eV": 66, "0.75 eV": 51, "1 eV": 37, "1.25 eV": 27, "1.5 eV": 23, "2 eV": 18, "3 eV": 10, "5 eV": 5.3}, "plasmonic_quality_−ε1/ε2_at_633_nm": 0.62, "colour_CIELAB": {"L*": 84, "a*": 0, "b*": 5, "C*": 5}, "sunlight_absorbed_by_an_opaque_piece_percent": 29, "daylight_through_a_10_nm_film_percent": 24, "width_of_hyperbolic_range_eV": 0.0, "absorption_of_a_small_sphere_in_water_um2_per_um3": {"400 to 700 nm": 18, "700 to 1350 nm": 3.7}, "mean_interband_ε2_from_800_to_2500_nm": 39}, "ground_state": {"method": "r²SCAN", "program": "dft", "energy_above_hull_meV_per_atom": 30, "magnetic_order": "none"}, "notes_on_the_results": {"notes": ["The free electrons' plasma energy is 6.67 eV (7.5 along b, 6.8 at 5° from c and 5.6 nearly perpendicular to the bc plane). The plasmon is given for light polarised in the direction in which the crystal conducts best. That polarisation's ε₁ first rises through zero at 5.80 eV, but with an ε₂ of 4.9 that is too damped to count as a plasmon. With such a loss a zero counts only if its width is under a fifth of its energy, and this one's width is more than that energy. That polarisation has no plasmon up to 24 eV.", "For light polarised in the direction in which the crystal conducts best, the ε₂ of the transitions between bands is already over 1 at 0.3 eV, the lowest energy that is looked at, so no onset is given.", "At 633 nm, depending on the polarisation, the reflectance runs from 66 to 68%, a contrast of 3 points by the unrounded values.", "The absorption of a small sphere of it in water has no strong, clear peak between 0.5 and 5 eV, but rises to 82 μm² per μm³ by 5 eV. The sphere's plasmon needs ε₁ near −3.5 and a small ε₂.", "From 5.41 eV to 5.80 eV, ε₁ is negative for one polarisation and positive for another. But to count as hyperbolic it has to be larger in size than ε₂ in both, and no such range is 0.05 eV wide. Within that stretch it comes nearest at 5.64 eV, where ε is −0.17 + 5.1i along b and 0.43 + 5.1i at 17° from c."]}, "run_times": {"this_property": ["r²SCAN single point with independent-particle optics (4 atoms, 972 k-points, 69 bands, k·p interpolation between the k-points): 3.0 min on 4 vCPUs (Intel Xeon)."]}}